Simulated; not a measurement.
{"formula": "LaYS3", "space_group": "P2_1/m", "property": "band gap under pressure", "method": {"name": "r²SCAN+rVV10, from cells of slightly less and more volume with the shape and atoms relaxed, at 0 K", "program": "dft", "known_error": "In our tests of r²SCAN on nine mostly stiff crystals without moments, the gap's dE/d ln V was on average 1.0 eV from the measured one and its dE/dP 7 meV per GPa, though a soft crystal's error per GPa can be many times that."}, "notes": ["The remaining notes are on the crystal's structure and ground state.", "A crystal with this formula and space group has been made, but this one began from another, predicted structure, and needn't have the same arrangement of atoms.", "The gap in r²SCAN+rVV10 is typically 20 to 30% too narrow, by our tests."], "structure": {"cell": {"a": 7.911, "b": 4.001, "c": 7.915, "beta": 94.98}, "sites": [["La", "2e", 0.2287, 0.25, 0.3745], ["Y", "2e", 0.3264, 0.25, 0.852], ["S", "2e", 0.0262, 0.25, 0.6842], ["S", "2e", 0.613, 0.25, 0.3726], ["S", "2e", 0.679, 0.25, 0.9078]], "relaxed_in": "r²SCAN+rVV10", "starting_structure": "a calculated one from the Alexandria database"}, "values": {"gap_slope_with_pressure_meV_per_GPa": -47.1, "gap_slope_with_log_volume_eV": 3.48, "least_direct_gap_slope_with_log_volume_eV": 3.48, "hydrostatic_bulk_modulus_GPa": 73.9}, "ground_state": {"method": "r²SCAN+rVV10", "program": "dft", "energy_above_hull_meV_per_atom": 38, "band_gap_eV": 1.2, "magnetic_order": "none"}, "notes_on_the_results": {"notes": ["With 2% less and more volume (steps of 0.02 in ln V), and the shape and atoms relaxed, the pressure changes by +1.54 and −1.41 GPa, which is a bulk modulus of 73.9 GPa. Each 1% of volume changes a by 0.30%, b by 0.30% and c by 0.41%, and the angles too.", "The r²SCAN+rVV10 gap changes by −71 meV when squeezed and by +68 meV when stretched, so dE/d ln V is 3.48 eV and dE/dP is −47.1 meV per GPa.", "The gap stays direct, so the least direct gap has nearly the same slope.", "The remaining notes are on the crystal's structure and ground state.", "The crystal lies 38 meV per atom above another structure of this formula, one from the Materials Project in space group P2_1/m too but with its atoms arranged differently."]}, "run_times": {"this_property": ["r²SCAN+rVV10 relaxation in a fixed cell, 7 runs (10 atoms, 168 k-points): from 14 s to 23 s (both of those: 5 steps) on 16 vCPUs (Intel Xeon), summing to 2.2 min.", "r²SCAN+rVV10 single point with band energies, 3 runs (10 atoms, bands at 61 k-points): from 5 s (40 k-points) to 7 s (36 k-points) on 16 vCPUs (Intel Xeon), summing to 19 s.", "Together these used 40 vCPU-minutes."]}}